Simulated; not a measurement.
{"formula": "LuAu2In", "space_group": "Fm-3m", "property": "Mössbauer parameters", "of": {"nucleus": "197Au"}, "method": {"name": "r²SCAN", "program": "dft", "known_error": "In our tests on ten salts, and no alloy, its splittings missed the measured ones by 0.4 mm/s on average, and by as much where they were small."}, "notes": ["The parameters are for atoms at rest. They are calculated with harder PAW data than usual. Velocities are for the γ ray of 77.3 keV.", "The line was fitted to shifts from −1.47 to +2.45 mm/s, so one outside that range may be further off.", "The values leave out spin–orbit coupling."], "structure": {"cell": {"a": 6.863}, "sites": [["Lu", "4a", 0, 0, 0], ["Au", "8c", 0.25, 0.25, 0.25], ["In", "4b", 0.5, 0.5, 0.5]], "relaxed_in": "r²SCAN", "starting_structure": "a measured one from the Crystallography Open Database"}, "values": {"sites": {"Au": {"isomer_shift_mm_per_s": null, "quadrupole_splitting_mm_per_s": 0}}}, "ground_state": {"method": "r²SCAN", "program": "dft", "energy_above_hull_meV_per_atom": 10, "magnetic_order": "none"}, "notes_on_the_results": {"notes": ["At Au the isomer shift comes out as +4.68 mm/s.", "By Löwdin's projections, Au's d orbitals hold 9.62 electrons. These counts move charge from anions to cations, so they compare only between sites with like neighbours, and to about 0.03 electron.", "The isomer shift is against a source in Pt, from the density at the nucleus by a straight line that is fitted to the measured shifts of 12 sites. It misses those by nearly a fifth of their range, so the shift isn't given as a value."]}, "run_times": {"this_property": ["r²SCAN single point with electric field gradients, 2 runs (4 atoms, 800 eV cutoff): 27 s (17×17×17 k-mesh) and 58 s (23×23×23 k-mesh) on 4 vCPUs (AMD EPYC).", "r²SCAN single point (4 atoms, 14×14×14 k-mesh): 12 s on 4 vCPUs (AMD EPYC).", "Together these used 6.5 vCPU-minutes."]}}